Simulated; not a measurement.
{"formula": "BaNi", "space_group": "P6_3/mmc", "property": "electric field gradients and quadrupole couplings", "method": {"name": "r²SCAN+rVV10", "program": "our DFT code", "known_error": "In our tests on 74 crystals, none a known magnet or with a U, 83 quadrupole couplings lay typically 10% from the measured ones, but small ones can be far off, and in four salts with nearly degenerate d orbitals Fe's Mössbauer splittings were mostly 1.6 to 3 times too large."}, "notes": ["The gradients are for atoms at rest. Vzz is the tensor's principal value of largest size. A coupling is the size of eQVzz/h, for the isotope's tabulated quadrupole moment Q (Stone, IAEA, INDC(NDS)-0833, 2021). A site's number counts its element's sites in the structure's order.", "The gradients are those of the magnetic state, whose order, uneven filling of the orbitals or slight distortion can give a site a gradient or an asymmetry that the structure's symmetry forbids. Where it makes a site's atoms differ, the largest is given. An NQR line leaves out the hyperfine field of that order, which would split it."], "caution": "Some of these results are doubtful; see the notes after them.", "structure": {"cell": {"a": 4.182, "c": 16.855}, "sites": [["Ba", "4f", "1/3", "2/3", 0.6276], ["Ni", "2b", 0, 0, 0.25], ["Ni", "2c", "1/3", "2/3", 0.25]], "relaxed_in": "r²SCAN+rVV10", "starting_structure": "a calculated one from the Open Quantum Materials Database"}, "values": {"sites": {"Ba": {"Vzz_1e21_V_per_m2": -9.57, "asymmetry": 0.0, "Vzz_axis": "along c", "isotope": "137Ba", "quadrupole_coupling_size_MHz": 54.6, "highest_NQR_line_MHz": 27.3}, "Ni1": {"Vzz_1e21_V_per_m2": -0.24, "asymmetry": 0.0, "isotope": "61Ni", "quadrupole_coupling_size_MHz": 0.934, "highest_NQR_line_MHz": 0.467}, "Ni2": {"Vzz_1e21_V_per_m2": -0.23, "asymmetry": 0.0, "isotope": "61Ni", "quadrupole_coupling_size_MHz": 0.917, "highest_NQR_line_MHz": 0.459}}}, "ground_state": {"method": "r²SCAN+rVV10", "program": "our DFT code", "energy_above_hull_meV_per_atom": 39, "magnetic_order": "antiferromagnetic", "kind_of_order_is_decided_in_this_method": false}, "notes_on_the_results": {"notes": ["The gradient at Ni1 and Ni2 is less sure than the known error says. In our repeats of gradients over 0.3 × 10²¹ V/m² that passed our other checks, our DFT code's and VASP's sizes differed by over a quarter at 17 of 48 sites of Ni and 12 of 44 of Ir, against 4% of all others.", "At Ni1 and Ni2, a coarser mesh of k-points may change the gradient by up to a quarter, or by 0.04 × 10²¹ V/m² where it is small.", "The remaining notes are on the crystal's structure and ground state.", "The magnetic order is undecided, since the lowest states are too close to rank with confidence. DFT often gives a metal weak moments that the real one lacks, so this one's may not be real."]}, "run_times": {"this_property": ["Our DFT code, r²SCAN+rVV10 single point with electric field gradients, 2 runs (8 atoms, spin-polarised): 64 s (900 k-points) and 1.9 min (2,000 k-points) on 16 vCPUs (AMD EPYC)."]}}